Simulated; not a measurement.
{"formula": "C17H8F3N5", "space_group": "P-1", "property": "Bader charges", "method": {"name": "r²SCAN+rVV10, with Bader's analysis of the density", "program": "our DFT code", "known_error": "In our tests on over 100 crystals, our DFT code's and VASP's mean charges of an element differed by 0.01 e in the median, and by about 0.3 e at most, in perchlorates, where our DFT code's match a calculation with all the electrons."}, "notes": ["Sites are numbered by element in the order of the structure's list, and are given only where an element's atoms differ by 0.05 e or more.", "A Bader charge is not an oxidation state: in a salt it's usually smaller, and in an alloy it also counts how the atoms share the space.", "Our own script averages the atoms' charges, and gives any maximum of the density on a bond between two like atoms of a non-metal or metalloid to those atoms."], "caution": "The crystal's structure or ground state is in some doubt; see the notes after the results.", "values": {"mean_charges_e": {"C": 0.38, "H": 0.1, "N": -1.05, "F": -0.67}, "charges_of_unlike_sites_e": {"C1": 1.9, "C2": 1.24, "C3": 0.64, "C4": 0.01, "C5": -0.01, "C6": -0.03, "C7": 0.39, "C8": -0.01, "C9": 0.03, "C10": 0.03, "C11": 0.29, "C12": 0.92, "C13": 0.2, "C14": 0.93, "C15": -0.02, "C16": -0.01, "C17": -0.01, "H1": 0.09, "H2": 0.16, "H3": 0.08, "H4": 0.09, "H5": 0.08, "H6": 0.11, "H7": 0.1, "H8": 0.06, "N1": -1.23, "N2": -0.66, "N3": -0.82, "N4": -1.28, "N5": -1.23}, "mean_basin_volumes_Å3": {"C": 9.4, "H": 6.4, "N": 16.6, "F": 15.5}}, "structure": {"cell": {"a": 6.65, "b": 8.435, "c": 13.076, "alpha": 95.49, "beta": 101.31, "gamma": 98.55}, "sites": [["C", "2i", -0.006, 0.0268, 0.2075], ["C", "2i", 0.0774, 0.1277, 0.7501], ["C", "2i", 0.1393, 0.2448, 0.609], ["C", "2i", 0.1421, 0.2396, 0.5004], ["C", "2i", 0.15, 0.5776, 0.919], ["C", "2i", 0.2033, 0.3772, 0.4609], ["C", "2i", 0.2105, 0.3978, 0.6758], ["C", "2i", 0.2209, 0.7082, 0.9975], ["C", "2i", 0.2624, 0.5311, 0.5258], ["C", "2i", 0.2651, 0.538, 0.6341], ["C", "2i", 0.2858, 0.531, 0.8584], ["C", "2i", 0.3085, 0.6667, 0.3718], ["C", "2i", 0.3145, 0.6726, 0.4803], ["C", "2i", 0.372, 0.8239, 0.5436], ["C", "2i", 0.4242, 0.7903, 0.0137], ["C", "2i", 0.4426, 0.2573, 0.0488], ["C", "2i", 0.4892, 0.6118, 0.8729], ["H", "2i", -0.0081, 0.5121, 0.9035], ["H", "2i", 0.0923, 0.1234, 0.4519], ["H", "2i", 0.1173, 0.7456, 0.0459], ["H", "2i", 0.2065, 0.3727, 0.378], ["H", "2i", 0.2837, 0.1942, 0.0351], ["H", "2i", 0.311, 0.653, 0.6838], ["H", "2i", 0.4081, 0.4307, 0.1745], ["H", "2i", 0.4791, 0.8915, 0.0756], ["N", "2i", 0.0703, 0.1124, 0.6468], ["N", "2i", 0.1461, 0.2574, 0.8188], ["N", "2i", 0.2135, 0.3913, 0.7809], ["N", "2i", 0.2984, 0.6568, 0.2816], ["N", "2i", 0.4182, 0.9445, 0.5997], ["F", "2i", 0.0156, 0.9963, 0.8961], ["F", "2i", 0.1262, 0.863, 0.7741], ["F", "2i", 0.1903, 0.0925, 0.255]], "relaxed_in": "r²SCAN+rVV10", "starting_structure": "a measured one from the Crystallography Open Database"}, "ground_state": {"method": "r²SCAN+rVV10", "program": "our DFT code", "energy_above_hull_meV_per_atom": 384, "magnetic_order": "none"}, "notes_on_the_results": {"notes": ["The basins leave out 3% of the cell, where the density is under 0.001 electrons per bohr³.", "The remaining notes are on the crystal's structure and ground state.", "In our tests on crystals of molecules, so narrow a gap in r²SCAN+rVV10 was typically 25 to 40% narrower than HSE06's, which may itself be too narrow."]}, "run_times": {"this_property": ["Our DFT code, r²SCAN+rVV10 single point with Bader charges (66 atoms, 72 k-points): 30 s on 16 vCPUs (AMD EPYC)."]}}